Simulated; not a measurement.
{"formula": "Na8As2Po", "space_group": "Immm", "property": "spin–orbit splittings at the band edges", "method": {"name": "r²SCAN with spin–orbit coupling", "program": "dft", "known_error": "In our tests on 11 semiconductors with no atom heavier than tellurium, r²SCAN's split-off energies were typically 5% under the measured ones (in Carrier and Wei, arXiv:cond-mat/0403409), while its gaps are usually too narrow, and its spin splittings have had only one test against measurement (Sakano et al., arXiv:1205.3005)."}, "notes": ["The bands, and so the gap, were made self-consistent with spin–orbit coupling, with no atom moved.", "The crystal has an inversion, which with time reversal keeps every level twofold, so no band's spins are split.", "Coordinates of k are in the reciprocal axes of the conventional cell.", "The remaining notes are on the crystal's structure and ground state.", "Nearly all the compounds of Po from which the hull is built are copies of like elements' compounds, so a missing competing phase is likelier than usual."], "caution": "The crystal's structure or ground state is in some doubt; see the notes after the results.", "structure": {"cell": {"a": 4.923, "b": 7.455, "c": 14.964}, "sites": [["Na", "4g", 0, 0.3047, 0], ["Na", "4i", 0, 0, 0.1693], ["Na", "8l", 0, 0.2215, 0.3357], ["As", "4j", 0.5, 0, 0.3192], ["Po", "2b", 0, 0.5, 0.5]], "relaxed_in": "r²SCAN+rVV10", "starting_structure": "a guess, made by putting other elements into another crystal's structure, with its cell estimated from like compounds, by learned potentials and a fit to DFT's volumes"}, "values": {"r²SCAN_gap_without_the_coupling_eV": 0.63, "r²SCAN_gap_with_the_coupling_eV": 0.63, "valence_top_at": "zone-boundary point k = (0, 0, 1)", "conduction_bottom_at": "Γ", "valence_spin_splitting_meV": 0, "valence_spin_splitting_coefficient_α_eV_Å": 0, "conduction_spin_splitting_meV": 0, "conduction_spin_splitting_coefficient_α_eV_Å": 0}, "ground_state": {"method": "r²SCAN+rVV10", "program": "dft", "energy_above_hull_meV_per_atom": 17, "magnetic_order": "none"}, "notes_on_the_results": {"notes": ["Without the coupling, neither edge is a threefold level that lies clear of the other bands, so no split-off energy is given.", "The remaining notes are on the crystal's structure and ground state.", "Spin–orbit coupling narrows the gap in r²SCAN+rVV10 little, if at all. In our tests on such compounds of Pb, Bi or Po, that gap was typically 20 to 30% narrower than HSE06's, which may itself be too wide."]}, "run_times": {"this_property": ["r²SCAN single point, 2 runs (11 atoms): 14 s (45 k-points) and 30 s (135 k-points) on 4 vCPUs (Intel Xeon).", "r²SCAN single point with band energies (11 atoms, 120 k-points, bands at 97 k-points): 17 s on 16 vCPUs (Intel Xeon).", "r²SCAN single point with band energies (11 atoms, 120 k-points, bands at 8 k-points): 30 s on 4 vCPUs (Intel Xeon).", "r²SCAN+SOC single point with band energies (11 atoms, 72 k-points, with a search for the band edges over many further k-points): 2.0 min on 16 vCPUs (Intel Xeon).", "Together these used 41 vCPU-minutes."]}}